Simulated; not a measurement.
{"formula": "Tl3NbSe4", "space_group": "I-43m", "property": "spin–orbit splittings at the band edges", "method": {"name": "r²SCAN with spin–orbit coupling", "program": "dft", "known_error": "In our tests on 11 semiconductors with no atom heavier than tellurium, r²SCAN's split-off energies were typically 5% under the measured ones (in Carrier and Wei, arXiv:cond-mat/0403409), while its gaps are usually too narrow, and its spin splittings have had only one test against measurement (Sakano et al., arXiv:1205.3005)."}, "notes": ["The bands, and so the gap, were made self-consistent with spin–orbit coupling, with no atom moved.", "Coordinates of k are in the reciprocal axes of the conventional cell.", "The remaining notes are on the crystal's structure and ground state.", "The gap in r²SCAN+rVV10 is typically 20 to 30% too narrow, by our tests.", "With spin–orbit coupling a gap in r²SCAN+rVV10 is usually too narrow, so it needn't be nearer the real one than the gap without."], "values": {"r²SCAN_gap_without_the_coupling_eV": 2.19, "r²SCAN_gap_with_the_coupling_eV": 1.93, "valence_top_at": "near k = (0.49, 0.48, 0)", "conduction_bottom_at": "H", "valence_spin_splitting_meV": 13, "valence_spin_splitting_coefficient_α_eV_Å": 0.37, "conduction_split_off_energy_eV": 0.22, "conduction_spin_splitting_meV": 0, "conduction_spin_splitting_coefficient_α_eV_Å": "under 0.05"}, "structure": {"cell": {"a": 7.858}, "sites": [["Tl", "6b", 0, 0.5, 0.5], ["Nb", "2a", 0, 0, 0], ["Se", "8c", 0.1768, 0.1768, 0.1768]], "relaxed_in": "r²SCAN+rVV10", "starting_structure": "a calculated one from the Materials Project"}, "ground_state": {"method": "r²SCAN+rVV10", "program": "dft", "energy_above_hull_meV_per_atom": 0, "magnetic_order": "none"}, "notes_on_the_results": {"notes": ["Without the coupling, the conduction edge at N has three levels within 228 meV. With it, the second pair of levels there lies 114 meV higher than the first, and the third 336 meV higher. That fits one threefold level which the crystal field has split, with a split-off energy of 222 meV, though the levels' orbitals weren't examined.", "Without the coupling, the valence edge isn't a threefold level that lies clear of the other bands, so it gets no split-off energy.", "Spins at the valence edge: the band's two branches lie 13 meV apart. The edge lies 0.019 Å⁻¹ from N, where time reversal makes them meet, and 2.9 meV higher than the band there. Near N they part by 2αk, with a linear coefficient α of 0.37 eV Å along [1 1 0] and next to nothing across it. The spins keep mostly to one axis, along [1 −1 0]. Their component along it makes up 100% of their squared length, with each direction of k weighted by its splitting squared. By the same measure, Rashba's pattern makes up 53%. The points that are equivalent to it, or nearly, have other axes, and over them all the share is 33%.", "Spins at the conduction edge: the band's two branches lie within 1 meV of each other. Near H they have no splitting that is linear in k, or one with a coefficient under 0.05 eV Å."]}, "run_times": {"this_property": ["r²SCAN single point, 2 runs (8 atoms): 7 s (32 k-points) and 10 s (6×6×6 k-mesh) on 4 vCPUs (AMD EPYC).", "r²SCAN single point with band energies, 2 runs (8 atoms, 32 k-points): 6 s (bands at 5 k-points) and 12 s (bands at 19 k-points) on 4 vCPUs (AMD EPYC).", "r²SCAN+SOC single point with band energies (8 atoms, 32 k-points, with a search for the band edges over many further k-points): 26 s on 16 vCPUs (AMD EPYC).", "Together these used 9.3 vCPU-minutes."]}}